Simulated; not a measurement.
{"formula": "PbZnF6", "space_group": "R-3", "property": "refractive index and optical absorption", "method": {"name": "r²SCAN by independent particles, moved to HSE06's gap, without excitons, local fields, phonons or spin–orbit coupling", "program": "dft", "known_error": "In our tests on 54 crystals with direct gaps over 1.2 eV, it missed the refractive index measured below the gap by 3% on average, while Abbe numbers were about a quarter too high, and absorption near the edge was often only half the measured."}, "notes": ["If p, d or f levels of Pb form a band edge, spin–orbit coupling mixes them, which can brighten a weak or forbidden transition, though not one that parity forbids.", "The onsets rest on HSE06's gap, which is too narrow in such halides, and leave out excitons, which lower a real edge and so take back part of that error. In our tests on five, that gap lay from 1.5 eV under the measured edge of absorption to 0.3 above it.", "The remaining notes are on the crystal's structure and ground state.", "The gap of a halide in r²SCAN is typically 25 to 35% too narrow, by our tests."], "values": {"refractive_index_at_long_wavelengths": 1.6, "electronic_permittivity": 2.56, "refractive_index_at_589_nm": 1.63, "refractive_index_at_589_nm_by_polarisation": {"across c": 1.62, "along c": 1.64}, "birefringence_at_long_wavelengths": 0.011, "birefringence_at_589_nm": 0.013, "abbe_number": 31, "onset_of_direct_absorption_at_1_per_μm_eV": 4.48, "onset_above_band_gap_eV": 0.39, "onset_of_direct_absorption_at_10_per_μm_eV": 5.29, "direct_absorption_at_589_nm_per_μm": 0, "efficiency_of_an_ideal_solar_cell_0.5_μm_thick_by_direct_absorption_percent": 0.0}, "structure": {"cell": {"a": 5.173, "c": 14.321}, "sites": [["Pb", "3a", 0, 0, 0], ["Zn", "3b", 0, 0, 0.5], ["F", "18f", 0.0073, 0.3621, 0.2488]], "relaxed_in": "r²SCAN", "starting_structure": "a measured one from the Crystallography Open Database"}, "ground_state": {"method": "r²SCAN", "program": "dft", "energy_above_hull_meV_per_atom": 0, "magnetic_order": "none"}, "notes_on_the_results": {"notes": ["Every transition is moved up by 1.54 eV, which makes the least direct gap 4.09 eV, as in HSE06. That is also its band gap.", "The transition across r²SCAN's least direct gap, at Γ, is forbidden or nearly so: its Kane energy 2|p|²/m is under 0.01 eV. The first transition at that point whose mean Kane energy is 1 eV or more lies 1.22 eV higher.", "Direct absorption that is under 1 per μm, but can still matter in a thick piece, begins at the least direct gap of 4.09 eV.", "The polarisations' onsets lie close together: their spread, from where one reaches 1 per μm to where all do, is 0.04 eV.", "Up to 11 eV, the mean ε₂, smoothed, has peaks of 3.3 at 5.7 eV, 1.8 at 6.7 eV and 1.6 at 9.7 eV."]}, "run_times": {"this_property": ["HSE06 single point with band energies (8 atoms, 98 k-points, bands at 2 k-points): 11 s on 16 vCPUs (AMD EPYC).", "r²SCAN single point with independent-particle optics, 2 runs (8 atoms, 196 k-points): 9 s (1 k-point for the optics, 14 empty bands) and 83 s (25 empty bands) on 4 vCPUs.", "Together these used 9.1 vCPU-minutes."]}}